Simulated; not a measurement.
{"formula": "La2Zn3Al5", "space_group": "P-4m2", "property": "plasma frequency and Fermi velocity", "method": {"name": "r²SCAN", "program": "The DFT code and BoltzTraP2 26.3.1", "known_error": "In our tests on 28 metals, its plasma frequencies missed the measured ones by 13% in the median and were mostly too high, most of all in the magnets Fe and FeSn, at 1.7 and 2.6 times the measured."}, "notes": ["BoltzTraP2 interpolated the bands from 1650 irreducible k-points. The sums over the Fermi surface are at 300 K, without spin–orbit coupling. The plasma frequency is Drude's, unscreened. All electrons are taken to have one mean free path λ, which isn't calculated. Correlations that make electrons heavier are left out."], "structure": {"cell": {"a": 4.332, "c": 10.756}, "sites": [["La", "2g", 0, 0.5, 0.2484], ["Zn", "1a", 0, 0, 0], ["Zn", "2g", 0, 0.5, 0.8747], ["Al", "1b", 0.5, 0.5, 0], ["Al", "1c", 0.5, 0.5, 0.5], ["Al", "1d", 0, 0, 0.5], ["Al", "2g", 0, 0.5, 0.6441]], "relaxed_in": "r²SCAN", "starting_structure": "a calculated one from the Alexandria database"}, "values": {"plasma_frequency_eV": 3.14, "rms_fermi_velocity_1e5_m_per_s": 5.95, "resistivity_times_mean_free_path_1e-16_ohm_m2": 31.3, "lowest_plasma_frequency_eV": 2.4, "highest_plasma_frequency_eV": 3.46, "resistivity_times_mean_free_path_along_best_axis_1e-16_ohm_m2": 26.8, "resistivity_times_mean_free_path_along_worst_axis_1e-16_ohm_m2": 47.1}, "ground_state": {"method": "r²SCAN", "program": "dft", "energy_above_hull_meV_per_atom": 33, "magnetic_order": "none"}, "notes_on_the_results": {"notes": ["The plasma frequency is 3.46 eV in the ab plane and 2.40 along c, with a root mean square of 3.14. On their own k-mesh, these sums have 0.22 states per eV and atom at the Fermi level.", "The resistivity times λ is 26.8 × 10⁻¹⁶ Ω m² in the ab plane and 47.1 along c, with a harmonic mean of 31.3.", "The remaining notes are on the crystal's structure and ground state.", "Another structure of this formula, one from Alexandria in space group Ibam, lies 31 meV per atom below the crystal."]}, "run_times": {"this_property": ["r²SCAN single point with band energies (10 atoms, 256 k-points, bands at 50 k-points): 32 s on 4 vCPUs (Intel Xeon).", "r²SCAN single point with band energies, 8 runs (10 atoms, 256 k-points): from 11 s (bands at 105 k-points) to 34 s (bands at 320 k-points) on 16 vCPUs, summing to 2.8 min.", "BoltzTraP2, band interpolation and Boltzmann transport, 5 runs (10 atoms, 6 bands): from 3 s (105 irreducible k-points) to 24 s (1,650 irreducible k-points) on 4 vCPUs (AMD EPYC), summing to 42 s.", "Together these used 49 vCPU-minutes."]}}